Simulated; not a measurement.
{"formula": "Na2In2SiS6", "space_group": "Cc", "property": "relaxed structure and ground state", "method": {"name": "optB88-vdW", "program": "VASP 6.6.1", "in_general": "The crystal is relaxed with density functional theory in VASP, a plane-wave PAW code, using optB88-vdW, a nonlocal van der Waals functional, with spin. DFT starts from a learned potential's guess (PET-MAD or PET-OMat) where that lies near the starting structure, and from the starting structure too where the guess goes far. A few collinear magnetic orders are tried wherever a moment survives, and the relaxation keeps the starting symmetry unless such an order lowers it. All this is at 0 K, for perfectly ordered crystals, without zero-point energy, spin–orbit coupling or a Hubbard U. VASP gives the energies, forces and stresses, and our own optimiser moves the atoms and the cell, with the stress corrected for the finite cutoff."}, "values": {"volume_Å3_per_atom": 24.99, "density_g_per_cm3": 3.0, "formation_energy_eV_per_atom": -0.915, "band_gap_eV": 2.15, "least_direct_gap_eV": 2.15, "magnetic_order": "none"}, "structure": {"cell": {"a": 12.124, "b": 7.769, "c": 12.327, "beta": 108.72}, "sites": [["Na", "4a", 0, 0.075, 0], ["Na", "4a", 0.2172, 0.2999, 0.6744], ["In", "4a", 0.0383, 0.4133, 0.3144], ["In", "4a", 0.352, 0.0579, 0.0103], ["Si", "4a", 0.2925, 0.2236, 0.2556], ["S", "4a", 0.0195, 0.2763, 0.4883], ["S", "4a", 0.2162, 0.0045, 0.3099], ["S", "4a", 0.2177, 0.2509, 0.0738], ["S", "4a", 0.2526, 0.449, 0.3391], ["S", "4a", 0.4143, 0.2071, 0.6285], ["S", "4a", 0.4788, 0.2274, 0.3024]], "relaxed_in": "optB88-vdW", "starting_structure": "a measured one from the Crystallography Open Database", "before_relaxation": {"space_group": "Cc", "cell": {"a": 11.983, "b": 7.786, "c": 12.126, "beta": 108.15}, "sites": [["Na", "4a", 0, 0.0696, 0], ["Na", "4a", 0.2175, 0.3169, 0.661], ["In", "4a", 0.0348, 0.4168, 0.3085], ["In", "4a", 0.3516, 0.0585, 0.0054], ["Si", "4a", 0.2909, 0.22, 0.2539], ["S", "4a", 0.0159, 0.2791, 0.4813], ["S", "4a", 0.216, 0.0031, 0.3085], ["S", "4a", 0.2194, 0.2454, 0.0715], ["S", "4a", 0.2478, 0.4441, 0.3333], ["S", "4a", 0.4147, 0.1982, 0.623], ["S", "4a", 0.4765, 0.2237, 0.3024]]}}, "measured": ["Measured at an unlisted temperature: a = 11.983 Å, b = 7.786 Å, c = 12.126 Å and β = 108.15° (Yohannan and Vidyasagar, Journal of Solid State Chemistry, 2016; COD 1561502). The relaxed volume is 2.3% larger. In the measured cell, the relaxed fractional coordinates put every atom within 0.18 Å of its measured place."], "notes_on_the_results": {"notes": ["Relaxed Na₂In₂SiS₆: space group Cc, 22 atoms in the primitive cell, 24.99 Å³ per atom, 3.00 g/cm³", "Neighbours: Na1 has 5 S at 2.74 to 3.02 Å [distorted NaS₅ trigonal bipyramid]. Na2 has 4 S at 2.72 to 2.90 Å [NaS₄, with angles of 94 to 124°]. In1 and In2 have 4 S at 2.47 to 2.54 Å [InS₄ tetrahedron, angles 98 to 116°]. Si has 4 S (3 at 2.14 and 1 at 2.16 Å) [SiS₄ tetrahedron, angles 104 to 117°]. S1 and S5 have 2 In at 2.47 to 2.49 Å and 2 Na at 2.72 to 2.75 Å. S2, S3 and S6 have 1 Si at 2.14 Å, 1 In at 2.52 to 2.54 Å and 1 Na at 2.82 to 2.90 Å. S4 has 1 Si at 2.16 Å, 1 In at 2.53 Å and 2 Na at 2.75 and 3.02 Å. The shortest In–Si distance is 3.57 Å, Na–Si 3.60 Å, In–In 3.81 Å and Na–In 3.88 Å.", "DFT ends in this structure both from the starting structure and from a learned potential's guess.", "Formation energy: −0.915 eV per atom, from bcc Na (space group Im-3m), tetragonal In (space group I4/mmm), Si (space group Fd-3m) and orthorhombic S₈ (space group Fddd).", "Magnetism: no moments survive from a start with parallel spins.", "Band gap (optB88-vdW): 2.15 eV, direct, at Γ."]}, "run_times": {"this_calculation": ["The learned potential PET-MAD, first guess at the structure, which DFT may not use (22 atoms): 13 s on 4 vCPUs (AMD EPYC).", "VASP, optB88-vdW single point, 3 runs (22 atoms): from 1.9 min (15 k-points, spin-polarised, light settings) to 2.8 min (48 k-points) on 32 vCPUs (AMD EPYC), summing to 6.7 min.", "The learned potential PET-OMat, finite-difference Hessian to precondition DFT's relaxation, 2 runs (22 atoms): 13 s each on 4 vCPUs (AMD EPYC).", "VASP, optB88-vdW relaxation, 2 runs (22 atoms): 3.9 min (15 k-points, 4 steps) and 4.0 min (9 k-points, 5 steps) on 32 vCPUs.", "VASP, optB88-vdW single point with band energies (22 atoms, 24 k-points, bands at 59 k-points): 6.3 min on 32 vCPUs (AMD EPYC).", "Together these used 11 vCPU-hours."]}}